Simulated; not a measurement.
{"title": "Later ligand exchange, on amorphous SiO₂ with 4.1 OH per nm²: first AlMe₃ monomer binds at O–H and loses Me as CH₄; then the grafted group loses Me as CH₄ to another O–H; and in this step the grafted group loses Me as CH₄ to another O–H", "sort": "later ligand exchange", "process": "Steps of this sort occur in a precursor's half-cycle of atomic layer deposition. These molecules and this surface are one of many combinations that were calculated for comparison, and need not be a working process.", "equation": "O–H* + (O)₂AlMe* → (O)₃Al* + CH₄", "notation": "A star marks what is bound to the surface. The atoms before a grafted atom count the surface's hydrogens that its ligands have taken, and it may be bonded to more. Me is methyl.", "surface": "amorphous SiO₂ with 4.1 OH per nm², carrying the product of O–H* + AlMe₃ → O–AlMe₂* + CH₄, and then of O–H* + O–AlMe₂* → (O)₂AlMe* + CH₄. Its Al atom is bonded to two O and one OH of the face's own", "molecules": ["AlMe₃, trimethylaluminium (TMA)", "CH₄, methane"], "series": [{"series": "on several surfaces: first AlMe₃ monomer binds at X–H and loses Me as CH₄; then the grafted group loses Me as CH₄ to another X–H; and in this step the grafted group loses Me as CH₄ to another X–H", "what_changes": "the surface", "here": "amorphous SiO₂ with 4.1 OH per nm²"}, {"series": "on amorphous SiO₂ with 4.1 OH per nm²: first MMe₃ binds at O–H and loses Me as CH₄; then the grafted group loses Me as CH₄ to another O–H; and in this step the grafted group loses Me as CH₄ to another O–H", "what_changes": "the central atom M", "here": "Al"}, {"series": "on amorphous SiO₂ with 4.1 OH per nm²: first AlL₃ binds at O–H and loses L as HL; then the grafted group loses L as HL to another O–H; and in this step the grafted group loses L as HL to another O–H", "what_changes": "the ligand L", "here": "Me"}, {"series": "on amorphous SiO₂ with 4.1 OH per nm²: AlMe₃ monomer loses one Me after another, the first as it arrives from the gas", "what_changes": "the number of ligands already lost", "here": 2}], "method": {"slab": "The slab was cut from a glass that the learned potential PET-MAD-S 1.6 quenched from the melt, and that r²SCAN+rVV10 relaxed to zero stress. Its lower part is held, and the cut bonds there are capped with H or OH. That potential chose which silanols to condense, and annealed the top, and r²SCAN+rVV10 then chose among several forms. This is one patch of 1.5 nm² of one glass, whose sites differ from each other and from other patches'. It has strained small rings, and hollows about 5 Å deep. The first exchange was kept to silanols with another Si's within 3.2 Å, so that a second is in reach. For this record DFT relaxed all but the 34 held atoms of the slab's 104 (AlSi₂₉CH₁₃O₆₀), in a periodic cell of 12.05 by 12.04 Å at 91° (1.45 nm²) that is 25 Å high.", "dft": "Plane-wave PAW DFT in our DFT code, with a cutoff of 540 eV (around which the plane waves fade out), the Γ point alone, Gaussian smearing of 0.01 eV and a dipole correction. Each gas is one molecule in a box, at the same cutoff. Structures were converged on r²SCAN+rVV10's own forces, to 0.03 eV/Å unless a doubt says otherwise, by our optimiser, in which a learned potential only chooses the next point. Each energy is then a single point with a search for lower electronic states, magnetic ones included. The values in HSE06-D3(BJ), rev-vdW-DF2, RPBE and ωB97M-V are such single points on r²SCAN+rVV10's structures, and not those methods' own minima or saddles. RPBE has no dispersion term, so can put a state that dispersion binds, as it does a large adsorbed molecule, far too high. The values on a finer k-mesh are single points on the same structures. VASP 6.6.1 repeated r²SCAN+rVV10's single points, with its own PAW datasets and a cutoff of 600 eV.", "search": "Paths were searched with the potential PET-MAD (PET-MAD-S 1.6, learned from r²SCAN without spin), with D3(BJ) added. From 4 choices of reacting atoms it relaxed 193 poses with the bonds half made, tried to climb from 32 of them to saddles, and drove the bonds from 20 other starts, and found 46 paths, repeats included. The choices were of these sorts: at an OH bonded to one Al and one Si, with that group's own hydrogen; at an OH bonded to one Si, with that group's own hydrogen; at an OH bonded to one Al and one Si, with the proton of a neighbour, an OH bonded to one Si. A second learned potential made 140 further searches for saddles. 3 of the lowest paths were then tried in DFT. The record gives one that runs downhill from the gas if there is one, and otherwise the lowest, preferring those without side reactions. Each saddle has a negative curvature in DFT, and was followed down on both sides. A lower path, or another reaction altogether, may exist.", "clusters": "A value “on a cluster” is the slab's in ωB97M-V, plus the named method's less ωB97M-V's on CH9AlO3Si, which is cut from each structure around the reacting atoms, with H on its 5 cut bonds. A gas is its own cluster. Those runs are our DFT code's, all-electron and scalar-relativistic, with the functionals in x2c-TZVPPall with added diffuse functions, and with no counterpoise correction. CCSD(T) is on restricted Hartree–Fock orbitals, with a frozen core and frozen natural orbitals, in x2c-TZVPPall, and MP2 adds the step to x2c-QZVPPall with diffuse functions, without extrapolating. Whatever the cluster leaves out, such as most of a molecule's binding by dispersion, stays the hybrid's. As a test of the cut, the change from r²SCAN+rVV10 to ωB97M-V in the barrier differs by 0.01 eV between cluster and slab, or 1% of that value.", "zero_point_terms": "They are harmonic, from the vibrations of 10 atoms at and around the reacting bonds, with all the others held. Each is for r²SCAN+rVV10's own states, and needn't suit a method whose value is between others.", "warnings": "The optimiser's points go through the program's interface for dynamics, which can warn of a trajectory's energy whenever the search jumps to an unrelated structure. A real change of electronic state at a given structure shows against its single point, and is then listed as a doubt."}, "known_errors": ["This sort of step missed our check against measurements. Against 4 measured apparent activation energies, of silanes with silica's OH and of water with Al–CH₃, with zero-point terms added, r²SCAN+rVV10 was off by 0.27 eV on average (31% of their mean size), and too low in 2. On the same structures the error was 0.26 eV (30%) in HSE06-D3(BJ), 0.28 eV (33%) in rev-vdW-DF2, 0.48 eV (56%) in RPBE. Of 5 differences over 0.3 eV between those cases, r²SCAN+rVV10 had the right sign in 3, and was off by 0.45 eV (55%) on average. One reference was measured in supercritical CO₂, and one is our slope through two measured rates. No barrier of a metal precursor, or on a nitride, was checked. As a rough test of energies, one molecule's ligand exchanges in r²SCAN+rVV10 released this share of a whole cycle's measured heat, which includes the film's condensation: 72% for Al₂O₃.", "In 97 random steps of this kind, searched with one potential, a second search with twice the tries found a path more than 0.1 eV lower, or one with no barrier, in 16, where barriers averaged 0.9 eV. Three slower ones hadn't ended, and neither search can find a mechanism that wasn't among its routes.", "On our structures, mostly of non-metals, VASP's single points repeated 133 of r²SCAN+rVV10's barriers to 0.008 eV on average (1% of their mean size), and 159 reaction energies to 0.012 eV (1%). A finer k-mesh moved such values by under 0.01 eV on average (under 1%), and by 0.17 eV at most.", "Energies are electronic ones, extrapolated to no smearing, with no zero-point, thermal or entropy terms and no spin–orbit coupling. They hold for this slab and coverage, and the slab's size wasn't varied for this case."], "reacting_bonds": {"site_and_mechanism": "at an OH bonded to one Al and one Si, with that group's own hydrogen", "bonds_to_form": ["H98–C101"], "bonds_to_break": ["O96–H98", "Al100–C101"]}, "outcome": "One saddle was found on the path. After that the atoms had to be dragged into the product's bonding, and fell out of it when they were let go, so the path's end is no minimum.", "values": [{"quantity": "barrier", "definition": "The energy of the saddle less that of the surface before the step.", "eV": {"r²SCAN+rVV10": 0.98, "CCSD(T) on a cluster": 1.19, "HSE06-D3(BJ)": 1.05, "rev-vdW-DF2": 0.98, "RPBE": 1.07, "ωB97M-V": 1.16, "r²SCAN+rVV10 on a finer k-mesh": 0.98, "r²SCAN+rVV10 in VASP": 0.97}, "agreement": "The slab's 4 methods with dispersion span 0.18 eV, or 18% of r²SCAN+rVV10's value.", "zero_point_term_to_add_eV": {"r²SCAN+rVV10": -0.1}}, {"quantity": "reaction energy", "definition": "The energy of the products apart less that of the surface before the step. It's negative where the step releases energy. The surface after was relaxed from this path's end, and may not be in its lowest form.", "eV": {"r²SCAN+rVV10": 0.08, "CCSD(T) on a cluster": 0.03, "HSE06-D3(BJ)": 0.12, "rev-vdW-DF2": 0.04, "RPBE": -0.13, "ωB97M-V": 0.08, "r²SCAN+rVV10 on a finer k-mesh": 0.08, "r²SCAN+rVV10 in VASP": 0.09}, "agreement": "The slab's 4 methods with dispersion agree on the sign, and span 0.08 eV. RPBE, without dispersion, has the opposite sign to r²SCAN+rVV10.", "zero_point_term_to_add_eV": {"r²SCAN+rVV10": -0.03}}], "rate_constants": {"about": "log₁₀ of rates in s⁻¹ over one saddle at one site, by harmonic transition-state theory. Each takes its method's energies, and r²SCAN+rVV10's quantum vibrations of the atoms that the zero-point terms cover, with those under 50 cm⁻¹ raised to that. The spread is that of the methods with dispersion. It isn't the whole error, since tunnelling, other paths, anharmonic motion and the other atoms' entropy are left out. None is given where a barrier is too low for the theory, or from a molecule that the method binds by under 3kT. They haven't been checked against measurements, and aren't rates of growth or etching.", "tables": [{"of": "From the surface before the step over the saddle.", "rates": [{"celsius": 100, "log10_per_second": {"r²SCAN+rVV10": 0.5, "CCSD(T) on a cluster": -2.3, "HSE06-D3(BJ)": -0.4, "rev-vdW-DF2": 0.5, "RPBE": -0.7, "ωB97M-V": -2.0}, "spread_in_decades": 2.8}, {"celsius": 200, "log10_per_second": {"r²SCAN+rVV10": 3.0, "CCSD(T) on a cluster": 0.8, "HSE06-D3(BJ)": 2.3, "rev-vdW-DF2": 3.0, "RPBE": 2.1, "ωB97M-V": 1.1}, "spread_in_decades": 2.2}, {"celsius": 300, "log10_per_second": {"r²SCAN+rVV10": 4.6, "CCSD(T) on a cluster": 2.8, "HSE06-D3(BJ)": 4.0, "rev-vdW-DF2": 4.6, "RPBE": 3.9, "ωB97M-V": 3.0}, "spread_in_decades": 1.8}, {"celsius": 400, "log10_per_second": {"r²SCAN+rVV10": 5.8, "CCSD(T) on a cluster": 4.2, "HSE06-D3(BJ)": 5.3, "rev-vdW-DF2": 5.8, "RPBE": 5.1, "ωB97M-V": 4.4}, "spread_in_decades": 1.6}]}]}, "notes": ["Where two minima follow each other on the path, the saddle between them wasn't located. They can differ in conformation or in bonding.", "A separate search over sites and conformers found no product of this equation alone that lies more than 0.05 eV below this path's."], "states": {"about": "All of these are r²SCAN+rVV10's, unless a key names another method. An atom's number is its place in the cell, and a bonded neighbour is any atom within about 1.3 times the sum of the covalent radii, which at a saddle can be a mere contact. Energies count from the surface before the step, with any arriving gas far away. An imaginary wavenumber is from DFT's curvature along a direction that the optimiser's model gave, so its size is a lower limit. Stiff vibrations are the harmonic ones above 1300 cm⁻¹, of the atoms around the reacting bonds alone. A slab's gap and edges are those of the whole thin slab at its k-points, surface states and underside included, so they aren't the material's own. Where a molecule has no bound empty level, its LUMO is a state of its box. The dipole is the whole cell's, and is positive where its positive end is on top.", "in_order": [{"state": "the surface before the step", "is": "a minimum", "energy_eV": 0.0, "lengths_Å": {"H98–C101": 3.46, "O96–H98": 0.96, "Al100–C101": 1.94}, "stiff_vibrations_per_cm": [1448, 1450, 3014, 3079, 3097, 3797], "bonded_neighbours_Å": {"O96": "H98 0.96, Si72 1.69, Al100 1.89", "H98": "O96 0.96", "Al100": "O97 1.77, O99 1.78, O96 1.89, C101 1.94", "C101": "H102 1.09, H104 1.09, H103 1.09, Al100 1.94"}, "bader_charges_e": {"O96": -1.5, "H98": 0.64, "Al100": 2.53, "C101": -0.74}, "gap_eV": {"r²SCAN+rVV10": 5.37, "HSE06-D3(BJ)": 6.26}, "band_edges_from_the_vacuum_eV": {"r²SCAN+rVV10": {"highest_filled": -7.25, "lowest_empty": -1.87}, "HSE06-D3(BJ)": {"highest_filled": -7.95, "lowest_empty": -1.69}}, "dipole_e_Å": -0.39}, {"state": "the path's start", "is": "a minimum", "energy_eV": -0.02, "lengths_Å": {"H98–C101": 3.48, "O96–H98": 0.96, "Al100–C101": 1.93}}, {"state": "the saddle", "is": "a saddle", "energy_eV": 0.98, "lengths_Å": {"H98–C101": 1.51, "O96–H98": 1.19, "Al100–C101": 2.06}, "angles_deg": {"O96–H98–C101": 150, "Al100–C101–H98": 57}, "imaginary_wavenumber_per_cm": 1234, "stiff_vibrations_per_cm": [1456, 1461, 1921, 2954, 3078, 3136], "bonded_neighbours_Å": {"O96": "H98 1.19, Si72 1.63, Al100 1.80", "H98": "O96 1.19, Al100 1.76", "Al100": "O97 1.73, O99 1.75, O96 1.80, H98 1.76, C101 2.06", "C101": "H104 1.09, H102 1.09, H103 1.10, Al100 2.06"}, "bader_charges_e": {"O96": -1.56, "H98": 0.49, "Al100": 2.57, "C101": -0.67}, "gap_eV": {"r²SCAN+rVV10": 5.92, "HSE06-D3(BJ)": 6.78}, "dipole_e_Å": -0.06}, {"state": "intermediate 1", "is": "a minimum", "energy_eV": -0.34, "lengths_Å": {"H98–C101": 1.1, "O96–H98": 2.47, "Al100–C101": 2.44}, "stiff_vibrations_per_cm": [1362, 1422, 1536, 1619, 2936, 3060, 3125, 3190], "bonded_neighbours_Å": {"O96": "Si72 1.60, Al100 1.69", "H98": "C101 1.10", "Al100": "O96 1.69, O97 1.72, O99 1.74, C101 2.44", "C101": "H102 1.09, H104 1.09, H103 1.10, H98 1.10, Al100 2.44"}, "bader_charges_e": {"O96": -1.68, "H98": -0.02, "Al100": 2.58, "C101": -0.08}, "gap_eV": {"r²SCAN+rVV10": 5.89, "HSE06-D3(BJ)": 6.97}, "dipole_e_Å": 0.2}, {"state": "the path's end", "is": "no minimum, but the point to which the atoms were dragged", "energy_eV": 0.0, "lengths_Å": {"H98–C101": 1.09, "O96–H98": 3.71, "Al100–C101": 3.93}}, {"state": "the surface after the step", "is": "a minimum", "bonded_neighbours_Å": {"O96": "Si72 1.60, Al100 1.68", "Al100": "O96 1.68, O97 1.70, O99 1.73"}, "bader_charges_e": {"O96": -1.67, "Al100": 2.57}, "gap_eV": {"r²SCAN+rVV10": 5.66, "HSE06-D3(BJ)": 6.74}, "band_edges_from_the_vacuum_eV": {"r²SCAN+rVV10": {"highest_filled": -7.75, "lowest_empty": -2.1}, "HSE06-D3(BJ)": {"highest_filled": -8.68, "lowest_empty": -1.94}}, "dipole_e_Å": -0.26}, {"state": "the leaving gas", "is": "a molecule of CH₄", "lengths_Å": {"H98–C101": 1.09}, "bonded_neighbours_Å": {"H98": "C101 1.09", "C101": "H104 1.09, H98 1.09, H102 1.09, H103 1.09"}, "bader_charges_e": {"H98": 0.0, "C101": 0.02}, "homo_lumo_gap_eV": {"r²SCAN+rVV10": 9.74, "HSE06-D3(BJ)": 10.18}}]}, "structures": {"about": "Positions in Å of the reacting groups and the atoms that hold them, with the vacuum along +z. The slab is periodic in its plane, so two bonded atoms may be printed a cell apart. The minima and saddles are r²SCAN+rVV10's.", "the path's start": "Si72 8.20 6.81 14.70; O96 8.09 5.58 15.85; O97 8.33 2.95 15.80; H98 7.19 5.40 16.14; O99 10.71 5.10 15.53; Al100 9.38 4.26 16.35; C101 9.64 4.15 18.26; H102 10.03 5.08 18.68; H103 10.37 3.37 18.50; H104 8.72 3.89 18.80", "the saddle": "Si72 8.15 6.78 14.72; O96 7.99 5.53 15.76; O97 8.45 2.82 15.82; H98 8.26 5.49 16.92; O99 10.75 5.08 15.55; Al100 9.28 4.31 16.10; C101 9.00 4.84 18.07; H102 9.43 5.75 18.48; H103 9.74 4.06 18.31; H104 8.11 4.56 18.64", "the surface after the step": "Si72 8.12 6.74 14.74; O96 8.02 5.50 15.76; O97 8.48 2.78 15.82; O99 10.75 5.06 15.51; Al100 9.21 4.32 15.74"}, "run_times": ["search for the lowest product with the learned potential PET-MAD and D3(BJ), 3 runs (104 to 114 atoms): 656 to 833 s each on 16 vCPUs (AMD EPYC).", "first guesses at the step's saddles with the learned potential PET-MAD and D3(BJ), 3 runs (104 to 114 atoms): 611 to 813 s each on 16 vCPUs (AMD EPYC).", "relaxations with a learned potential, and not DFT, 3 runs (99 to 109 atoms): 18 to 54 s each on one shared H100.", "checks of the proposed structures with the learned potential PET-MAD and D3(BJ), 4 runs (104 to 114 atoms): 51 to 117 s each on 8 vCPUs (AMD EPYC, Intel Xeon).", "r²SCAN+rVV10 relaxation in our DFT code, with the learned potential PET-MAD choosing the steps, 16 runs (99 to 109 atoms): 42 to 132 s each on 16 vCPUs (AMD EPYC, Intel Xeon).", "r²SCAN+rVV10 single point in our DFT code, with a search for lower electronic states, 22 runs (99 to 109 atoms): 40 to 217 s each on 16 vCPUs (AMD EPYC, Intel Xeon, Intel Xeon 6975P-C).", "r²SCAN+rVV10 relaxation of a molecule in our DFT code, with the learned potential PET-MAD choosing the steps, 3 runs (5 to 13 atoms): 16 to 32 s each on 8 vCPUs (AMD EPYC, Intel Xeon).", "r²SCAN+rVV10 single point of a molecule in our DFT code, with a search for lower electronic states, 4 runs (5 to 13 atoms): 24 to 39 s each on 8 vCPUs (AMD EPYC, Intel Xeon).", "search for the step's paths with the learned potential PET-MAD and D3(BJ) (104 atoms): 3,258 s on 16 vCPUs (AMD EPYC).", "searches for saddles and their ends with a learned potential, and not DFT, 3 runs (104 atoms): 28 to 270 s each on one shared H100.", "r²SCAN+rVV10 search for saddles and their ends in our DFT code, with the learned potential PET-MAD choosing the steps (104 atoms): 871 s on 16 vCPUs (AMD EPYC).", "rev-vdW-DF2 single point of a molecule in our DFT code, with a search for lower electronic states (5 atoms): 19 s on 8 vCPUs (AMD EPYC).", "RPBE single point of a molecule in our DFT code, with a search for lower electronic states (5 atoms): 10 s on 8 vCPUs (AMD EPYC).", "HSE06-D3(BJ) single point of a molecule in our DFT code, with a search for lower electronic states (5 atoms): 17 s on 8 vCPUs (AMD EPYC).", "ωB97M-V single point of a molecule in our DFT code, with a search for lower electronic states (5 atoms): 50 s on 8 vCPUs (AMD EPYC).", "rev-vdW-DF2 single point in our DFT code, with a search for lower electronic states (104 atoms): 117 s on 16 vCPUs (Intel Xeon).", "RPBE single point in our DFT code, with a search for lower electronic states (104 atoms): 69 s on 16 vCPUs (Intel Xeon).", "HSE06-D3(BJ) single point in our DFT code, with a search for lower electronic states (104 atoms): 24 s on one H100.", "ωB97M-V single point in our DFT code, with a search for lower electronic states (104 atoms): 26 s on one H100.", "rev-vdW-DF2 single points on 3 structures in our DFT code, with a search for lower electronic states (104 atoms): 133 s on 16 vCPUs (AMD EPYC).", "RPBE single points on 3 structures in our DFT code, with a search for lower electronic states (104 atoms): 187 s on 16 vCPUs (Intel Xeon).", "HSE06-D3(BJ) single points on 3 structures in our DFT code, with a search for lower electronic states (104 atoms): 42 s on one H100.", "ωB97M-V single points on 3 structures in our DFT code, with a search for lower electronic states (104 atoms): 81 s on one H100.", "r²SCAN+rVV10 single points on 3 structures in our DFT code, with a search for lower electronic states (104 atoms): 405 s on 16 vCPUs (Intel Xeon).", "r²SCAN+rVV10 force constants by finite differences in our DFT code, 4 runs (99 to 104 atoms): 431 to 895 s each on 16 vCPUs (AMD EPYC, Intel Xeon).", "r²SCAN+rVV10 force constants by finite differences in our DFT code (5 atoms): 90 s on 8 vCPUs (AMD EPYC).", "single points of a molecule or a capped cluster in HSE06-D3(BJ), ωB97M-V, r²SCAN+rVV10, in a triple-zeta basis, in our DFT code, 5 runs (5 to 15 atoms): 6 to 33 s each on 8 vCPUs (AMD EPYC, Intel Xeon).", "CCSD(T) of a molecule or a capped cluster in a triple-zeta basis, with MP2 in a quadruple-zeta one, in our DFT code, 3 runs (15 atoms): 52 to 90 s each on 16 vCPUs (Intel Xeon).", "CCSD(T) of a molecule or a capped cluster in a triple-zeta basis, with MP2 in a quadruple-zeta one, in our DFT code, 2 runs (5 to 10 atoms): 5 to 52 s each on 8 vCPUs (AMD EPYC, Intel Xeon)."]}